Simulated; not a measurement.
{"material": "amorphous Si₀.₈Al₀.₂O₁.₉ on monolayer WSe₂", "family": "amorphous insulators on monolayer channels", "design": {"channel": "WSe2", "host": "Si", "guest": "Al", "share": 0.2, "nitrogen": 0}, "what": "one periodic stack of amorphous Si₀.₈Al₀.₂O₁.₉ and monolayer WSe₂, with two interfaces", "formula": "Al10W12H8O99Se24Si40", "method": "A stack is periodic, with one perfect trigonal prismatic sheet of 12 formula units between the two faces of a film of the insulator. The film was melted and quenched alone by the learned potential PET-MAD, with every mass set to 25 u, and four hydrogens on each face, which extra anions balance (two H₂O in an oxide). Restraints kept it within 21 Å, the anions apart, and each hydrogen on an anion near its face. That potential, with D3's dispersion, laid the sheet on the film and set the stack's height. Then r²SCAN+rVV10 relaxed its atoms for up to about eight steps at Γ, and r²SCAN at one other k-point lined up the sheet and the film's middle by the potentials at their atoms. The insulator's edges are medians over 6 cells of the glass alone, which PET-MAD quenched and r²SCAN relaxed. They are from PBE0 with 1/ε∞ of exact exchange, in one snapshot of PET-MAD's zero-point and 300 K vibrations. The sheet is cut from the 2H crystal, as r²SCAN+rVV10 relaxes that. Its edges are the free sheet's in HSE06, each moved as spin–orbit coupling moves r²SCAN's. The code is our DFT code, but for the crystal, the spin–orbit shifts and the glass's ε∞, which are VASP's.", "check_against_measurements": {"summary": "This method failed its check, against 20 barriers for holes by photoemission on MoS₂ and WS₂ of one or more layers. A change of insulator was 1.31 eV off (root mean square), where 0.5 was allowed and predicting no change gives 1.28. The values were 1.0 eV off, and the worst, one each of TiO₂ and ZnO, 2.5 eV. Three changes of channel on silica were 0.95 eV off, against 0.57. Six conduction edges by internal photoemission were from 0.4 eV too low to 1.4 eV too high. These figures are from before hydrogen was tethered to the anions in the melt. The channel's gap, which the barrier for electrons subtracts, is unchecked, as are the density, the permittivity and the bonds.", "properties": {}}, "caveats": ["The barriers rest on the dipoles of the film's faces, which the potential and the assumed amount of hydrogen set, and the standard errors leave that out. The potential feels no long-range field, and nothing keeps a film unpolarised. So a stack's barriers are for the film's middle, between faces whose own can differ by 2 eV. An insulator that is grown on a sheet may meet it quite differently, and its screening of the sheet's gap isn't included.", "A stack has a gap if r²SCAN gives it over 0.3 eV at its one k-point. The others are averaged in, and the mean is unsound if they are the majority.", "By our own rule, a cell is partly crystallised if its cations' strongest Bragg peak is over half a perfect crystal's. Glassy ones have 0.15 to 0.4 of it, and some lie between.", "The hybrid's gaps of these glasses can miss those of real films by about 2 eV either way. Silica's is 9.9 eV against a measured 8.9 (Afanas'ev and Stesmans, 2000).", "The quick quench leaves defects in some films, such as molecules of water, or silicon with under four anions."], "against_photoemission": "This very pair wasn't compared. In the check's SiO₂ on multilayer WSe₂, the insulator's conduction edge over the channel's valence edge is 0.41 eV below one group's measured value. This design may miss by another amount.", "this_stack": {"electron_barrier_ev": 1.784, "hole_barrier_ev": 5.431, "r2scan_gap_at_one_k_point_ev": 2.22}, "mean_of_all_stacks": {"electron_barrier_ev": 1.92, "hole_barrier_ev": 5.294, "percent_with_a_gap": 100.0}, "partly_crystallised": false, "strongest_bragg_peak_of_the_cations": 0.207, "closest_pair_across_without_hydrogen": {"atoms": "Se–O", "angstrom": 2.78}, "hydrogens_on_no_anion": 0, "oxygens_with_two_or_more_hydrogens": 2, "silicons_with_under_four_anions": 1, "quench_ps": 13.8, "structure_from_learned_potential": {"lattice_angstrom": [[11.424, 0.0, 0.0], [-5.712, 9.894, 0.0], [0.0, 0.0, 26.618]], "sites_fractional": [["W", 0.1702, 0.663, 0.0643], ["Se", 0.8378, 0.3312, 0.0009], ["Se", 0.8358, 0.3291, 0.1262], ["W", 0.3369, 0.9963, 0.0637], ["Se", 0.0036, 0.6641, 0.0021], ["Se", 0.003, 0.6625, 0.1268], ["W", 0.1688, 0.1624, 0.0642], ["Se", 0.8377, 0.8303, 0.0019], ["Se", 0.8363, 0.8306, 0.127], ["W", 0.3365, 0.4979, 0.0633], ["Se", 0.0034, 0.1632, 0.0015], ["Se", 0.0035, 0.1643, 0.1267], ["W", 0.5036, 0.8309, 0.0643], ["Se", 0.1698, 0.497, 0.0012], ["Se", 0.1705, 0.4959, 0.1264], ["W", 0.5039, 0.3292, 0.0631], ["Se", 0.1691, 0.996, 0.0019], ["Se", 0.1718, 0.9981, 0.1268], ["W", 0.6705, 0.6641, 0.0642], ["Se", 0.335, 0.3284, 0.0018], ["Se", 0.3379, 0.3317, 0.1246], ["W", 0.8368, 0.997, 0.0642], ["Se", 0.5045, 0.6656, 0.002], ["Se", 0.5029, 0.6631, 0.1265], ["W", 0.671, 0.1629, 0.0628], ["Se", 0.3366, 0.8294, 0.0015], ["Se", 0.3369, 0.8305, 0.1267], ["W", 0.8363, 0.4964, 0.0639], ["Se", 0.503, 0.1624, 0.0004], ["Se", 0.5056, 0.1629, 0.1246], ["W", 0.0034, 0.8306, 0.0648], ["Se", 0.6702, 0.4975, 0.0013], ["Se", 0.6685, 0.4953, 0.1261], ["W", 0.0032, 0.3302, 0.0639], ["Se", 0.6704, 0.9953, 0.001], ["Se", 0.6703, 0.9979, 0.1265], ["O", 0.8012, 0.9631, 0.8255], ["Si", 0.0061, 0.0458, 0.4789], ["Si", 0.8794, 0.528, 0.373], ["Si", 0.7557, 0.9787, 0.7651], ["Al", 0.8126, 0.3537, 0.2696], ["Si", 0.1624, 0.6465, 0.6725], ["O", 0.4363, 0.4911, 0.815], ["Si", 0.4981, 0.268, 0.2608], ["O", 0.6862, 0.5641, 0.7349], ["Si", 0.2763, 0.0599, 0.6365], ["O", 0.4035, 0.2181, 0.2109], ["O", 0.8369, 0.2429, 0.4113], ["O", 0.8064, 0.204, 0.5184], ["Si", 0.7501, 0.4788, 0.7533], ["O", 0.184, 0.2747, 0.6086], ["O", 0.1668, 0.79, 0.5444], ["O", 0.9695, 0.5286, 0.4191], ["Si", 0.0433, 0.5499, 0.7772], ["O", 0.3748, 0.9448, 0.7412], ["O", 0.9308, 0.0575, 0.62], ["O", 0.4978, 0.4171, 0.3721], ["O", 0.1147, 0.0118, 0.4563], ["O", 0.7543, 0.5361, 0.3963], ["O", 0.986, 0.3972, 0.7983], ["Al", 0.7025, 0.2284, 0.3747], ["Si", 0.2698, 0.5269, 0.3562], ["Al", 0.3228, 0.3631, 0.7766], ["O", 0.3724, 0.0006, 0.6212], ["O", 0.1372, 0.0236, 0.3133], ["O", 0.6341, 0.7072, 0.8617], ["O", 0.2166, 0.2881, 0.2354], ["Si", 0.2793, 0.8184, 0.4994], ["O", 0.8712, 0.2163, 0.6707], ["O", 0.3047, 0.1044, 0.3915], ["O", 0.4357, 0.4883, 0.6328], ["O", 0.6027, 0.7368, 0.4984], ["O", 0.8728, 0.1487, 0.7689], ["Si", 0.4051, 0.335, 0.4906], ["O", 0.5057, 0.7236, 0.5951], ["O", 0.3304, 0.5635, 0.5137], ["Si", 0.0694, 0.5452, 0.4649], ["Si", 0.8735, 0.1212, 0.2775], ["Al", 0.989, 0.2507, 0.3858], ["O", 0.6142, 0.9817, 0.7668], ["O", 0.4098, 0.1559, 0.3034], ["O", 0.6047, 0.1948, 0.6611], ["Si", 0.5099, 0.2654, 0.8123], ["O", 0.6075, 0.2763, 0.4094], ["O", 0.3725, 0.6459, 0.8668], ["Si", 0.3461, 0.3512, 0.6043], ["O", 0.864, 0.8735, 0.3294], ["O", 0.1445, 0.2793, 0.7958], ["O", 0.8805, 0.7768, 0.8231], ["Si", 0.7797, 0.4894, 0.5786], ["O", 0.4147, 0.8388, 0.5239], ["O", 0.914, 0.542, 0.2458], ["O", 0.2318, 0.0343, 0.6949], ["O", 0.6164, 0.0893, 0.3376], ["Si", 0.2725, 0.4814, 0.4633], ["Si", 0.7108, 0.7883, 0.3516], ["O", 0.1651, 0.6478, 0.8143], ["O", 0.5165, 0.4151, 0.2748], ["O", 0.9232, 0.5982, 0.7786], ["O", 0.6463, 0.2874, 0.2517], ["O", 0.1675, 0.7363, 0.2645], ["Si", 0.5969, 0.9587, 0.3079], ["O", 0.3815, 0.2325, 0.6301], ["O", 0.6919, 0.9711, 0.4513], ["O", 0.6707, 0.0079, 0.6245], ["O", 0.341, 0.5614, 0.4111], ["Si", 0.3773, 0.6077, 0.7171], ["O", 0.8002, 0.411, 0.7132], ["O", 0.124, 0.3926, 0.3587], ["O", 0.3034, 0.6502, 0.6742], ["O", 0.2809, 0.0067, 0.885], ["O", 0.5857, 0.1773, 0.5684], ["O", 0.1239, 0.8624, 0.7751], ["O", 0.8172, 0.387, 0.337], ["O", 0.0776, 0.5453, 0.7191], ["O", 0.53, 0.6793, 0.6948], ["O", 0.2731, 0.901, 0.3383], ["O", 0.4447, 0.8711, 0.2831], ["O", 0.1085, 0.4274, 0.4585], ["O", 0.6374, 0.646, 0.3213], ["O", 0.3934, 0.2578, 0.776], ["Si", 0.505, 0.4977, 0.3217], ["Si", 0.7132, 0.8435, 0.4623], ["O", 0.3817, 0.6872, 0.7682], ["O", 0.9758, 0.1459, 0.4424], ["O", 0.9808, 0.8115, 0.2588], ["O", 0.5508, 0.4344, 0.4661], ["Si", 0.2248, 0.9092, 0.7258], ["Si", 0.8135, 0.0611, 0.654], ["O", 0.4022, 0.8718, 0.8306], ["Si", 0.2724, 0.0586, 0.4493], ["O", 0.2036, 0.6907, 0.4605], ["Si", 0.0727, 0.1186, 0.5914], ["Si", 0.5511, 0.6516, 0.6342], ["O", 0.6181, 0.8568, 0.3437], ["O", 0.9628, 0.0499, 0.2552], ["O", 0.3026, 0.9418, 0.4643], ["Si", 0.0127, 0.6946, 0.2766], ["O", 0.7086, 0.7027, 0.6416], ["O", 0.2633, 0.6592, 0.3372], ["Al", 0.4673, 0.7193, 0.5324], ["O", 0.8934, 0.2632, 0.2547], ["Al", 0.5448, 0.0469, 0.6184], ["O", 0.7196, 0.7699, 0.4106], ["O", 0.7411, 0.4092, 0.5244], ["Si", 0.4836, 0.9849, 0.7863], ["O", 0.909, 0.6368, 0.5799], ["O", 0.4597, 0.4937, 0.9126], ["Si", 0.4754, 0.5832, 0.8632], ["Si", 0.9859, 0.9417, 0.2896], ["O", 0.1659, 0.7853, 0.6863], ["O", 0.3069, 0.4486, 0.7252], ["O", 0.0143, 0.5339, 0.522], ["O", 0.1484, 0.0307, 0.6023], ["Si", 0.7514, 0.803, 0.8234], ["Si", 0.603, 0.4141, 0.412], ["Si", 0.3292, 0.7095, 0.8211], ["O", 0.368, 0.1804, 0.4862], ["Si", 0.2817, 0.0472, 0.3354], ["Si", 0.9593, 0.7694, 0.7733], ["O", 0.6648, 0.3848, 0.7997], ["O", 0.3657, 0.5035, 0.3163], ["O", 0.2839, 0.3453, 0.4636], ["Si", 0.2927, 0.792, 0.3061], ["O", 0.7894, 0.9683, 0.7041], ["Al", 0.8133, 0.134, 0.4616], ["O", 0.8656, 0.909, 0.4873], ["Si", 0.7406, 0.2757, 0.5468], ["O", 0.9133, 0.142, 0.3357], ["O", 0.6477, 0.4468, 0.611], ["O", 0.9674, 0.6495, 0.3339], ["O", 0.6961, 0.7961, 0.7657], ["O", 0.4801, 0.2796, 0.8718], ["Al", 0.7837, 0.3001, 0.6671], ["Si", 0.0542, 0.6465, 0.5662], ["Al", 0.5506, 0.2743, 0.6177], ["O", 0.098, 0.601, 0.6174], ["O", 0.7154, 0.0087, 0.2655], ["O", 0.8198, 0.3674, 0.6011], ["O", 0.5191, 0.1281, 0.8086], ["Si", 0.0065, 0.2714, 0.7863], ["O", 0.0566, 0.1248, 0.5318], ["O", 0.9073, 0.7938, 0.722], ["O", 0.41, 0.3655, 0.5497], ["Al", 0.7295, 0.7242, 0.7079], ["H", 0.3284, 0.236, 0.2165], ["H", 0.2474, 0.3508, 0.2633], ["H", 0.9262, 0.5527, 0.2092], ["H", 0.1316, 0.2105, 0.2454], ["H", 0.2106, 0.985, 0.8605], ["H", 0.4116, 0.1905, 0.8842], ["H", 0.4648, 0.4137, 0.9026], ["H", 0.3255, 0.9588, 0.8729]]}, "structure_after_r2scan": {"lattice_angstrom": [[11.424, 0.0, 0.0], [-5.712, 9.894, 0.0], [0.0, 0.0, 26.618]], "sites_fractional": [["W", 0.1776, 0.6734, 0.0654], ["Se", 0.8453, 0.342, 0.002], ["Se", 0.8432, 0.3403, 0.1275], ["W", 0.3433, 0.007, 0.0651], ["Se", 0.0107, 0.6749, 0.003], ["Se", 0.0101, 0.6728, 0.128], ["W", 0.1761, 0.173, 0.0662], ["Se", 0.8442, 0.8406, 0.0027], ["Se", 0.8426, 0.8405, 0.1285], ["W", 0.3437, 0.5082, 0.0646], ["Se", 0.0107, 0.1739, 0.0029], ["Se", 0.0094, 0.1743, 0.1283], ["W", 0.5109, 0.8418, 0.0654], ["Se", 0.1773, 0.5077, 0.0019], ["Se", 0.1779, 0.5072, 0.1282], ["W", 0.511, 0.3401, 0.0646], ["Se", 0.1756, 0.0071, 0.0032], ["Se", 0.1776, 0.0071, 0.1288], ["W", 0.677, 0.6739, 0.0652], ["Se", 0.3409, 0.3376, 0.0032], ["Se", 0.3458, 0.3433, 0.1267], ["W", 0.8433, 0.0071, 0.0654], ["Se", 0.5111, 0.6762, 0.0028], ["Se", 0.5102, 0.6742, 0.1279], ["W", 0.6784, 0.1734, 0.064], ["Se", 0.3436, 0.8405, 0.0025], ["Se", 0.3439, 0.841, 0.1282], ["W", 0.8427, 0.5071, 0.0649], ["Se", 0.51, 0.1728, 0.0017], ["Se", 0.5138, 0.1733, 0.1262], ["W", 0.01, 0.8412, 0.066], ["Se", 0.677, 0.5078, 0.002], ["Se", 0.6758, 0.5062, 0.128], ["W", 0.0114, 0.3416, 0.0652], ["Se", 0.6775, 0.006, 0.0018], ["Se", 0.6774, 0.0084, 0.128], ["O", 0.7979, 0.9646, 0.8256], ["Si", 0.0028, 0.0409, 0.4792], ["Si", 0.8758, 0.5204, 0.3718], ["Si", 0.7553, 0.9799, 0.7647], ["Al", 0.8078, 0.3456, 0.268], ["Si", 0.162, 0.6461, 0.6713], ["O", 0.4401, 0.496, 0.8137], ["Si", 0.4919, 0.2596, 0.2605], ["O", 0.688, 0.5697, 0.7342], ["Si", 0.2748, 0.0623, 0.6365], ["O", 0.3948, 0.2068, 0.2117], ["O", 0.8334, 0.2349, 0.4099], ["O", 0.802, 0.2031, 0.5167], ["Si", 0.75, 0.4821, 0.7519], ["O", 0.1832, 0.2773, 0.6073], ["O", 0.1663, 0.788, 0.5427], ["O", 0.9655, 0.5205, 0.4183], ["Si", 0.0422, 0.5511, 0.7764], ["O", 0.3772, 0.9493, 0.7394], ["O", 0.9307, 0.0607, 0.6199], ["O", 0.4927, 0.4091, 0.3723], ["O", 0.1117, 0.0049, 0.4586], ["O", 0.7509, 0.5288, 0.3956], ["O", 0.9825, 0.397, 0.7965], ["Al", 0.6988, 0.2215, 0.3733], ["Si", 0.2659, 0.5207, 0.3572], ["Al", 0.3254, 0.3665, 0.7765], ["O", 0.3716, 0.0043, 0.6208], ["O", 0.1328, 0.0153, 0.3117], ["O", 0.6349, 0.7083, 0.861], ["O", 0.2109, 0.2809, 0.2358], ["Si", 0.277, 0.8137, 0.4973], ["O", 0.8693, 0.2172, 0.6709], ["O", 0.2945, 0.0987, 0.3908], ["O", 0.4363, 0.4915, 0.6306], ["O", 0.6001, 0.7291, 0.4978], ["O", 0.8795, 0.1476, 0.7676], ["Si", 0.4037, 0.3289, 0.4903], ["O", 0.5073, 0.7277, 0.5942], ["O", 0.3286, 0.5573, 0.515], ["Si", 0.0658, 0.5395, 0.4641], ["Si", 0.8679, 0.111, 0.2765], ["Al", 0.9838, 0.2405, 0.3841], ["O", 0.616, 0.9872, 0.7656], ["O", 0.4071, 0.1491, 0.3043], ["O", 0.6037, 0.197, 0.6606], ["Si", 0.5115, 0.2685, 0.8117], ["O", 0.6046, 0.2691, 0.409], ["O", 0.3736, 0.6486, 0.8651], ["Si", 0.3454, 0.3525, 0.6036], ["O", 0.8613, 0.8647, 0.3286], ["O", 0.1481, 0.2863, 0.7961], ["O", 0.8821, 0.7812, 0.8217], ["Si", 0.779, 0.4899, 0.5778], ["O", 0.4126, 0.8336, 0.5215], ["O", 0.9108, 0.5327, 0.2454], ["O", 0.2282, 0.034, 0.6946], ["O", 0.613, 0.0797, 0.338], ["Si", 0.2688, 0.475, 0.4645], ["Si", 0.7091, 0.7807, 0.3512], ["O", 0.1643, 0.6473, 0.8135], ["O", 0.5095, 0.4065, 0.2749], ["O", 0.9226, 0.6, 0.7774], ["O", 0.6407, 0.2797, 0.2525], ["O", 0.1643, 0.729, 0.2651], ["Si", 0.5924, 0.949, 0.308], ["O", 0.3798, 0.235, 0.6315], ["O", 0.6894, 0.965, 0.452], ["O", 0.6705, 0.0114, 0.6235], ["O", 0.337, 0.5548, 0.4124], ["Si", 0.3769, 0.6083, 0.7159], ["O", 0.7999, 0.4158, 0.711], ["O", 0.1204, 0.3852, 0.36], ["O", 0.3016, 0.6469, 0.6722], ["O", 0.3036, 0.0187, 0.892], ["O", 0.583, 0.1782, 0.568], ["O", 0.1244, 0.8599, 0.7737], ["O", 0.8134, 0.3794, 0.3362], ["O", 0.0772, 0.5469, 0.7183], ["O", 0.5301, 0.6818, 0.6938], ["O", 0.2688, 0.8942, 0.3393], ["O", 0.4395, 0.8609, 0.2843], ["O", 0.1054, 0.4219, 0.4604], ["O", 0.6346, 0.6371, 0.322], ["O", 0.3963, 0.2617, 0.7748], ["Si", 0.5004, 0.49, 0.3216], ["Si", 0.7115, 0.8376, 0.4622], ["O", 0.3793, 0.6892, 0.7662], ["O", 0.9721, 0.1389, 0.4418], ["O", 0.976, 0.802, 0.2577], ["O", 0.5489, 0.4281, 0.4657], ["Si", 0.2256, 0.9096, 0.7248], ["Si", 0.8124, 0.0626, 0.6536], ["O", 0.4016, 0.8734, 0.8288], ["Si", 0.2687, 0.053, 0.4485], ["O", 0.2, 0.6849, 0.4593], ["Si", 0.0716, 0.1207, 0.5908], ["Si", 0.5522, 0.6551, 0.6333], ["O", 0.6154, 0.8483, 0.344], ["O", 0.9566, 0.0399, 0.2541], ["O", 0.3011, 0.9367, 0.4619], ["Si", 0.0085, 0.6859, 0.2755], ["O", 0.7096, 0.7064, 0.6408], ["O", 0.2564, 0.6517, 0.339], ["Al", 0.4655, 0.7154, 0.5315], ["O", 0.8879, 0.2538, 0.255], ["Al", 0.5435, 0.0491, 0.6185], ["O", 0.7207, 0.7658, 0.4106], ["O", 0.7386, 0.4097, 0.5236], ["Si", 0.4839, 0.988, 0.7854], ["O", 0.9085, 0.6373, 0.5788], ["O", 0.4568, 0.4967, 0.9124], ["Si", 0.476, 0.5854, 0.8628], ["Si", 0.9815, 0.9327, 0.2879], ["O", 0.1702, 0.7875, 0.6844], ["O", 0.3089, 0.4494, 0.7242], ["O", 0.0111, 0.5315, 0.5212], ["O", 0.148, 0.0337, 0.6019], ["Si", 0.7517, 0.8055, 0.8233], ["Si", 0.5999, 0.4068, 0.4113], ["Si", 0.3292, 0.7111, 0.8198], ["O", 0.3663, 0.1743, 0.4855], ["Si", 0.2766, 0.0399, 0.3347], ["Si", 0.9599, 0.7717, 0.7721], ["O", 0.6667, 0.3872, 0.7981], ["O", 0.3627, 0.4989, 0.3175], ["O", 0.2809, 0.3391, 0.465], ["Si", 0.2875, 0.7842, 0.3071], ["O", 0.7866, 0.9673, 0.703], ["Al", 0.8099, 0.1288, 0.4609], ["O", 0.8628, 0.9037, 0.4882], ["Si", 0.7372, 0.2752, 0.5456], ["O", 0.9094, 0.131, 0.3348], ["O", 0.6483, 0.4484, 0.6108], ["O", 0.9639, 0.6424, 0.3331], ["O", 0.6975, 0.7993, 0.7652], ["O", 0.4849, 0.2867, 0.8708], ["Al", 0.7827, 0.3014, 0.6664], ["Si", 0.0529, 0.6453, 0.5649], ["Al", 0.5484, 0.2762, 0.6175], ["O", 0.0954, 0.5998, 0.6164], ["O", 0.7097, 0.9982, 0.2653], ["O", 0.8183, 0.3666, 0.5999], ["O", 0.5196, 0.1306, 0.8081], ["Si", 0.0085, 0.2738, 0.7861], ["O", 0.0519, 0.1238, 0.5315], ["O", 0.909, 0.7979, 0.7208], ["O", 0.4109, 0.3581, 0.5499], ["Al", 0.7312, 0.7295, 0.7071], ["H", 0.3216, 0.2277, 0.2168], ["H", 0.2389, 0.3432, 0.2638], ["H", 0.9202, 0.5415, 0.2087], ["H", 0.1248, 0.2032, 0.2447], ["H", 0.2118, 0.9798, 0.8802], ["H", 0.4239, 0.1982, 0.8858], ["H", 0.4662, 0.4185, 0.904], ["H", 0.3373, 0.9636, 0.8773]]}, "definitions": "The barrier for holes is the channel's valence edge less the insulator's, and that for electrons is the insulator's conduction edge less the channel's. By our own rule, the glass's valence edge passes over one filled level for every 20 anions, which in oxides usually puts it 0.2 to 0.7 eV under the highest, and with nitrogen can put it further. Its conduction edge passes over up to as many empty levels that are spread over fewer than ten atoms.", "run_times": ["r²SCAN and HSE06 on the channel in our DFT code, 2 runs (3 to 12 atoms): 24 to 45 s each on 16 vCPUs (AMD EPYC, Intel Xeon).", "melt, quench and vibrations of the glass with PET-MAD, 6 runs (116 atoms): 2,184 to 2,346 s each on 4 vCPUs (AMD EPYC).", "r²SCAN relaxation of the glass in our DFT code, 6 runs (116 atoms): 107 to 225 s each on 16 vCPUs (AMD EPYC, Intel Xeon).", "levels of the glass in our DFT code, once with HSE06 and twice with dielectric-dependent PBE0, 6 runs (116 atoms): 189 to 423 s each on 16 vCPUs (AMD EPYC).", "melt and quench of the film with PET-MAD, 16 runs (157 atoms): 2,177 to 3,056 s each on 4 vCPUs (AMD EPYC).", "relaxation of the sheet on the film with PET-MAD and D3, 16 runs (193 atoms): 423 to 910 s each on 4 vCPUs (AMD EPYC).", "r²SCAN+rVV10 relaxation of the stack in our DFT code, 16 runs (193 atoms): 66 to 148 s each on 16 vCPUs (AMD EPYC, Intel Xeon)."]}